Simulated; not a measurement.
{"formula": "Ag2HgGeSeS3", "space_group": "Cm", "property": "electronic permittivity and Born charges", "method": {"name": "HSE06 perturbation theory, with the ions held, on the structure from r²SCAN", "program": "dft", "known_error": "In our tests of HSE06 on 19 crystals without moments, the electronic permittivity was typically 2% from the measured one, and at worst 35% too low."}, "notes": ["The structure's stability wasn't tested in HSE06.", "The remaining notes are on the crystal's structure and ground state.", "The ground state's two gaps alone don't show whether spin–orbit coupling has inverted the bands.", "r²SCAN puts Cu's and Ag's filled d levels too high, so such a compound's gap is typically 0.6 to 1.1 eV too narrow, and can close."], "caution": "Some of these results are doubtful; see the notes after them.", "values": {"electronic_permittivity": null, "refractive_index": null, "principal_refractive_indices": null, "birefringence": null, "reflectance_below_the_gap": null, "electronic_polarisability_Å3_per_formula_unit": null, "electronic_permittivity_tensor": null, "born_charges_e": null}, "structure": {"cell": {"a": 8.126, "b": 7.98, "c": 7.122, "beta": 124.19}, "sites": [["Ag", "4b", 0, 0.2254, 0], ["Hg", "2a", 0.4699, 0, 0.4894], ["Ge", "2a", 0.9721, 0, 0.4809], ["Se", "2a", 0.3249, 0, 0.7403], ["S", "2a", 0.858, 0, 0.7019], ["S", "4b", 0.3693, 0.2762, 0.2513]], "relaxed_in": "r²SCAN", "starting_structure": "a calculated one from the Open Quantum Materials Database"}, "ground_state": {"method": "r²SCAN", "program": "dft", "energy_above_hull_meV_per_atom": 14, "magnetic_order": "none"}, "notes_on_the_results": {"notes": ["The numbers that follow are only as calculated, and are too unsure to count as results. The response to a field didn't converge with the k-points of our usual mesh, and no finer one was run.", "Electronic permittivity ε∞, with the ions held: 6.64 along b, and from 6.51 to 6.94 in the plane of a and c, with a mean of 6.70. Well below the gap and above the vibrations, the mean gives a refractive index of 2.588, and the birefringence is 0.084.", "Born charges in e, as means over directions: Ag +1.17, Hg +2.73 (principal values +1.87, +3.10 and +3.20), Ge +2.90 (principal values +2.45, +3.09 and +3.16), Se −1.74 (principal values −2.64, −1.53 and −1.06), S1 −2.05 (principal values −3.27, −1.62 and −1.28), S2 −2.09 (principal values −3.10, −1.77 and −1.40).", "Where the gap without exact exchange is narrow or closed, as it is here, HSE06's electronic permittivity can be far off.", "Spin–orbit coupling may invert the bands, and these values, which leave it out, could then be far off."]}, "run_times": {"this_property": ["HSE06 single point (8 atoms, 45 k-points): 81 s on 16 vCPUs (AMD EPYC).", "HSE06 DFPT permittivity and Born charges with their ground state (8 atoms, 45 k-points): 15 min on 16 vCPUs (AMD EPYC).", "Together these used 4.4 vCPU-hours."]}}